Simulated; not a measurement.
{"material": "Ba(110) on RuSi(110) (caesium chloride structure)", "family": "metal films on silicides and a germanide", "design": {"metal": "Ba(110)", "substrate": "RuSi(110)"}, "interface": "Ba(110) on RuSi(110) (caesium chloride structure)", "metal_structure": "bcc", "model": "A clean film on a clean face, at 0 K. It is strained to a common cell with at least six of its atoms to a layer, and never to a smaller one or a multiple of that, even where the two lattices match, so it usually meets the face at many different sites. The work of adhesion is the work to part them, or twice the metal's surface energy if that is less. The contact angle follows from it by the Young–Dupré equation.", "method": "r²SCAN+rVV10 with PAW at 450 eV, in the DFT code. The learned potential PET-MAD searched for the face's reconstruction and the film's placing, and DFT relaxed the lowest that it found, with the ceramic's lower half held and the film's outer layers rigid. There is no dipole correction. Each material's crystal and surface energy, and an insulator's band edges, were calculated once beforehand, and aren't among this design's timed runs.", "check_against_measurements": {"summary": "No measurement of wetting was found for these crystals, so the values are unchecked. On insulating oxides and halides, the same method's changes were 0.73 J/m² off, against 0.84 for predicting none.", "properties": {}}, "caution": "Some of these results are doubtful; see the notes after them.", "work_of_adhesion_J_per_m2": 0.8, "work_to_part_J_per_m2": 1.91, "work_to_part_before_sides_relax_J_per_m2": 2.05, "work_to_part_by_PET_MAD_J_per_m2": 1.69, "given_back_as_sides_relax_J_per_m2": {"film": 0.09, "ceramic": 0.05}, "contact_angle_degrees": 0, "metal_surface_energy_J_per_m2": 0.4, "ceramic_surface_energy_mean_of_both_faces_J_per_m2": 2.08, "first_layer_above_highest_ceramic_atom_angstrom": 2.69, "first_layer_to_nearest_ceramic_atom": {"Ba–Si": {"least_angstrom": 3.38, "mean_angstrom": 3.53, "film_atoms": 6, "film_atoms_near_the_least": 6, "near_means_within_angstrom": 0.35}, "Ba–Ru": {"least_angstrom": 2.94, "mean_angstrom": 3.08, "film_atoms": 6, "film_atoms_near_the_least": 6, "near_means_within_angstrom": 0.35}}, "in_the_top_angstrom_of_a_cell_of_the_bare_face": "1 Si and 1 Ru", "area_angstrom2": 107.6, "film_principal_strains": [0.0056, 0.0056], "angle_as_laid_between_film_shortest_in_plane_bond_and_face_shortest_repeat_degrees": 38.9, "k_mesh": [3, 2, 1], "crystals": ["RuSi is indexed in Pm-3m, with a = 2.908 Å, as DFT relaxed it. It started from the Materials Project's entry mp-381, which PET-MAD relaxed first."], "structure_relaxed_by_PET_MAD": {"cell_angstrom": [[-8.225, 2.908, 0.0], [-4.113, -11.632, 0.0], [0.0, 0.0, 30.931]], "elements": ["Si", "Si", "Si", "Si", "Si", "Si", "Si", "Si", "Si", "Ru", "Ru", "Ru", "Ru", "Ru", "Ru", "Ru", "Ru", "Ru", "Si", "Si", "Si", "Si", "Si", "Si", "Si", "Si", "Si", "Ru", "Ru", "Ru", "Ru", "Ru", "Ru", "Ru", "Ru", "Ru", "Si", "Si", "Si", "Si", "Si", "Si", "Si", "Si", "Si", "Ru", "Ru", "Ru", "Ru", "Ru", "Ru", "Ru", "Ru", "Ru", "Si", "Si", "Si", "Si", "Si", "Si", "Si", "Si", "Si", "Ru", "Ru", "Ru", "Ru", "Ru", "Ru", "Ru", "Ru", "Ru", "Ba", "Ba", "Ba", "Ba", "Ba", "Ba", "Ba", "Ba", "Ba", "Ba", "Ba", "Ba", "Ba", "Ba", "Ba", "Ba", "Ba", "Ba", "Ba", "Ba", "Ba", "Ba", "Ba", "Ba"], "positions_angstrom": [[-6.166, -7.267, 5.5], [-10.279, -7.267, 5.5], [-6.166, -4.359, 5.5], [-10.279, -4.359, 5.5], [-6.166, -1.45, 5.5], [-2.054, -4.359, 5.5], [-6.166, -10.175, 5.5], [-6.166, 1.458, 5.5], [-2.054, -1.45, 5.5], [-4.112, -8.726, 5.63], [-8.225, -8.726, 5.63], [-4.112, -5.818, 5.63], [-8.225, -5.818, 5.63], [-4.112, -2.909, 5.63], [-8.225, -2.909, 5.63], [-8.225, 2.907, 5.63], [-4.112, -0.001, 5.63], [-8.225, -0.001, 5.63], [-4.113, -7.27, 7.602], [-8.225, -7.27, 7.602], [-4.113, -4.362, 7.602], [-8.225, -4.362, 7.602], [-4.113, -1.454, 7.602], [-8.225, -1.454, 7.602], [-4.113, -10.178, 7.602], [-4.113, 1.454, 7.602], [-8.225, 1.454, 7.602], [-6.169, -8.724, 7.602], [-10.282, -8.724, 7.602], [-6.169, -5.816, 7.602], [-10.282, -5.816, 7.602], [-6.169, -2.908, 7.602], [-2.056, -5.816, 7.602], [-2.056, 0.0, 7.602], [-6.169, 0.0, 7.602], [-2.056, -2.908, 7.602], [-6.17, -7.27, 9.721], [-10.292, -7.286, 9.637], [-6.178, -4.379, 9.643], [-10.274, -4.342, 9.643], [-6.162, -1.436, 9.647], [-2.057, -4.363, 9.725], [-6.162, -10.163, 9.641], [-6.171, 1.451, 9.72], [-2.066, -1.474, 9.642], [-4.132, -8.713, 9.623], [-8.224, -8.722, 9.658], [-4.113, -5.81, 9.661], [-8.206, -5.82, 9.624], [-4.095, -2.912, 9.624], [-8.244, -2.897, 9.623], [0.018, -0.004, 9.624], [-4.133, 0.01, 9.624], [-8.224, 0.001, 9.662], [-4.089, -7.251, 11.726], [-8.23, -7.286, 11.737], [-4.122, -4.375, 11.757], [-8.217, -4.352, 11.763], [-4.116, -1.463, 11.753], [-8.209, -1.434, 11.751], [-4.113, -10.182, 11.785], [-8.222, -10.152, 11.738], [-8.249, 1.443, 11.734], [-6.141, -8.763, 11.683], [-10.31, -8.689, 11.677], [-6.192, -5.79, 11.683], [-10.278, -5.82, 11.574], [-6.168, -2.912, 11.577], [-10.253, -2.942, 11.687], [-2.061, -0.003, 11.575], [-6.144, -0.029, 11.687], [-2.082, -2.882, 11.684], [-10.386, -10.096, 14.436], [-14.538, -8.67, 14.36], [-14.377, -13.085, 14.494], [-10.26, -14.528, 14.416], [-18.437, -16.034, 14.428], [-14.308, -17.465, 14.343], [-12.175, -7.371, 18.26], [-8.061, -8.826, 18.294], [-15.086, -10.69, 18.364], [-10.978, -12.173, 18.366], [-17.542, -14.15, 18.366], [-13.433, -15.638, 18.351], [-11.467, -9.76, 21.89], [-15.58, -8.306, 21.89], [-14.209, -13.153, 21.89], [-10.096, -14.607, 21.89], [-16.951, -16.546, 21.89], [-12.838, -18.0, 21.89], [-12.153, -7.336, 25.431], [-8.04, -8.79, 25.431], [-14.894, -10.729, 25.431], [-10.782, -12.183, 25.431], [-17.636, -14.122, 25.431], [-13.524, -15.576, 25.431]]}, "structure_relaxed_by_DFT": {"cell_angstrom": [[-8.225, 2.908, 0.0], [-4.113, -11.632, 0.0], [0.0, 0.0, 30.931]], "elements": ["Si", "Si", "Si", "Si", "Si", "Si", "Si", "Si", "Si", "Ru", "Ru", "Ru", "Ru", "Ru", "Ru", "Ru", "Ru", "Ru", "Si", "Si", "Si", "Si", "Si", "Si", "Si", "Si", "Si", "Ru", "Ru", "Ru", "Ru", "Ru", "Ru", "Ru", "Ru", "Ru", "Si", "Si", "Si", "Si", "Si", "Si", "Si", "Si", "Si", "Ru", "Ru", "Ru", "Ru", "Ru", "Ru", "Ru", "Ru", "Ru", "Si", "Si", "Si", "Si", "Si", "Si", "Si", "Si", "Si", "Ru", "Ru", "Ru", "Ru", "Ru", "Ru", "Ru", "Ru", "Ru", "Ba", "Ba", "Ba", "Ba", "Ba", "Ba", "Ba", "Ba", "Ba", "Ba", "Ba", "Ba", "Ba", "Ba", "Ba", "Ba", "Ba", "Ba", "Ba", "Ba", "Ba", "Ba", "Ba", "Ba"], "positions_angstrom": [[-6.166, -7.267, 5.5], [-10.279, -7.267, 5.5], [-6.166, -4.359, 5.5], [-10.279, -4.359, 5.5], [-6.166, -1.45, 5.5], [-2.054, -4.359, 5.5], [-6.166, -10.175, 5.5], [-6.166, 1.458, 5.5], [-2.054, -1.45, 5.5], [-4.112, -8.726, 5.63], [-8.225, -8.726, 5.63], [-4.112, -5.818, 5.63], [-8.225, -5.818, 5.63], [-4.112, -2.909, 5.63], [-8.225, -2.909, 5.63], [-8.225, 2.907, 5.63], [-4.112, -0.001, 5.63], [-8.225, -0.001, 5.63], [-4.113, -7.27, 7.602], [-8.225, -7.27, 7.602], [-4.113, -4.362, 7.602], [-8.225, -4.362, 7.602], [-4.113, -1.454, 7.602], [-8.225, -1.454, 7.602], [-4.113, -10.178, 7.602], [-4.113, 1.454, 7.602], [-8.225, 1.454, 7.602], [-6.169, -8.724, 7.602], [-10.282, -8.724, 7.602], [-6.169, -5.816, 7.602], [-10.282, -5.816, 7.602], [-6.169, -2.908, 7.602], [-2.056, -5.816, 7.602], [-2.056, 0.0, 7.602], [-6.169, 0.0, 7.602], [-2.056, -2.908, 7.602], [-6.169, -7.271, 9.724], [-10.289, -7.286, 9.633], [-6.177, -4.377, 9.638], [-10.273, -4.344, 9.634], [-6.161, -1.438, 9.64], [-2.056, -4.362, 9.724], [-6.161, -10.163, 9.637], [-6.169, 1.454, 9.723], [-2.064, -1.472, 9.635], [-4.135, -8.718, 9.613], [-8.224, -8.724, 9.644], [-4.114, -5.814, 9.643], [-8.203, -5.822, 9.615], [-4.093, -2.912, 9.613], [-8.246, -2.902, 9.613], [0.021, -0.004, 9.612], [-4.134, 0.008, 9.616], [-8.224, -0.0, 9.643], [-4.092, -7.268, 11.717], [-8.233, -7.28, 11.733], [-4.122, -4.371, 11.739], [-8.224, -4.358, 11.795], [-4.114, -1.453, 11.785], [-8.212, -1.447, 11.733], [-4.114, -10.179, 11.812], [-8.222, -10.165, 11.736], [-8.249, 1.454, 11.716], [-6.149, -8.771, 11.67], [-10.302, -8.676, 11.664], [-6.184, -5.773, 11.671], [-10.28, -5.815, 11.542], [-6.168, -2.909, 11.546], [-10.262, -2.949, 11.668], [-2.058, -0.004, 11.544], [-6.156, -0.04, 11.673], [-2.076, -2.869, 11.667], [-10.42, -10.151, 14.48], [-14.565, -8.639, 14.497], [-14.366, -13.079, 14.525], [-10.248, -14.537, 14.528], [-18.42, -15.982, 14.472], [-14.304, -17.493, 14.482], [-12.174, -7.348, 18.295], [-8.058, -8.809, 18.29], [-14.954, -10.746, 18.351], [-10.832, -12.207, 18.361], [-17.627, -14.11, 18.359], [-13.504, -15.571, 18.344], [-11.476, -9.763, 21.899], [-15.588, -8.309, 21.899], [-14.218, -13.156, 21.899], [-10.105, -14.61, 21.899], [-16.959, -16.548, 21.899], [-12.847, -18.002, 21.899], [-12.161, -7.339, 25.441], [-8.049, -8.793, 25.441], [-14.903, -10.732, 25.441], [-10.79, -12.186, 25.441], [-17.645, -14.125, 25.441], [-13.532, -15.579, 25.441]]}, "work_of_adhesion_is_capped": "The calculated work to part is larger than the metal's own work of cohesion, so the work of adhesion is the latter. The work to part is the interface's, and a margin of under about 0.1 J/m² doesn't settle which would break first.", "notes_on_the_results": {"warnings": ["The first layer's atoms have moved sideways against one another by 1.1 Å in rms, so that layer has turned or rearranged under the rest of the film, and the results are for that structure. In PET-MAD this placing takes 1.69 J/m² to part, against a median of 1.68 for all 16."]}, "run_times": ["search of a film's placings with PET-MAD (96 atoms): 117 s on 16 vCPUs (AMD EPYC).", "r²SCAN+rVV10 relaxation of a slab, 5 runs (24 to 96 atoms): 28 to 529 s each on 16 vCPUs (AMD EPYC, Intel Xeon)."]}